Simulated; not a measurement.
{"formula": "Mn2NiIr9", "space_group": "P4/mmm", "property": "plasma frequency and Fermi velocity", "method": {"name": "r²SCAN", "program": "The DFT code and BoltzTraP2 26.3.1", "known_error": "In our tests on 28 metals, its plasma frequencies missed the measured ones by 13% in the median and were mostly too high, most of all in the magnets Fe and FeSn, at 1.7 and 2.6 times the measured."}, "notes": ["BoltzTraP2 interpolated the bands from 2825 irreducible k-points. The sums over the Fermi surface are at 300 K, without spin–orbit coupling. The plasma frequency is Drude's, unscreened. All electrons are taken to have one mean free path λ, which isn't calculated. Correlations that make electrons heavier are left out.", "These are the figures of the magnetic order that is given, and can change much with that order.", "The remaining notes are on the crystal's structure and ground state.", "r²SCAN can give a metal moments that are too large, or that the real one lacks, and can choose the wrong order."], "structure": {"cell": {"a": 3.807, "c": 11.409}, "sites": [["Mn", "2g", 0, 0, 0.3301], ["Ni", "1a", 0, 0, 0], ["Ir", "1c", 0.5, 0.5, 0], ["Ir", "2e", 0, 0.5, 0.5], ["Ir", "2h", 0.5, 0.5, 0.3334], ["Ir", "4i", 0, 0.5, 0.1649]], "relaxed_in": "r²SCAN", "starting_structure": "a calculated one from the Alexandria database"}, "values": {"plasma_frequency_eV": 4.4, "rms_fermi_velocity_1e5_m_per_s": 3.3, "resistivity_times_mean_free_path_1e-16_ohm_m2": 9.63, "lowest_plasma_frequency_eV": 3.17, "highest_plasma_frequency_eV": 4.89, "resistivity_times_mean_free_path_along_best_axis_1e-16_ohm_m2": 7.82, "resistivity_times_mean_free_path_along_worst_axis_1e-16_ohm_m2": 18.0}, "ground_state": {"method": "r²SCAN", "program": "dft", "energy_above_hull_meV_per_atom": 47, "magnetic_order": "antiferromagnetic"}, "notes_on_the_results": {"notes": ["The plasma frequency is 4.89 eV in the ab plane and 3.17 along c, with a root mean square of 4.40. On their own k-mesh, these sums have 0.94 states per eV and atom at the Fermi level.", "The resistivity times λ is 7.82 × 10⁻¹⁶ Ω m² in the ab plane and 18.0 along c, with a harmonic mean of 9.63."]}, "run_times": {"this_property": ["r²SCAN single point with band energies, 33 runs (24 atoms, 324 k-points, spin-polarised): from 59 s (bands at 42 k-points) to 2.5 min (bands at 218 k-points) on 16 vCPUs (AMD EPYC), summing to 63 min.", "BoltzTraP2, band interpolation and Boltzmann transport, 6 runs (24 atoms, 56 bands): from 8 s (42 irreducible k-points) to 2.0 min (2,825 irreducible k-points) on 4 vCPUs (AMD EPYC), summing to 3.2 min.", "Together these used 17 vCPU-hours."]}}